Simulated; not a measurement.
{"formula": "V2MoO8", "space_group": "C2/m", "property": "Seebeck coefficient against doping and temperature", "of": {"carriers": "holes"}, "method": {"name": "Boltzmann equation at a constant relaxation time, on HSE06's bands with spin–orbit coupling", "program": "The DFT code and BoltzTraP2 26.3.1", "known_error": "In our tests on five undoped semimetals at 300 K, it had the wrong sign in two, and missed the measured coefficients by 8 to 79 μV/K, while it gave another, Fe₂VAl, a false gap of about 1 eV. In later tests with the DFT code on ScAs and WSi₂, whose bands overlap by over 1 eV, it had the right signs, and missed their small coefficients by up to 7 μV/K. In our tests on 16 doped crystals with gaps under 1 eV in r²SCAN, it missed 66 measured coefficients by 20 μV/K in the median, and nine in ten by under 70. Our tests had bands that were fitted to HSE06's levels at fewer k-points. Our checks add no k-points between the lines that a note describes, so a value can occasionally be off by several times what they show, above all where many bands cross near an edge, as in a supercell."}, "notes": ["Each mass is that of one parabolic band with as many holes and the same conductivity or Seebeck coefficient. Those are of the holes alone, and count the undoped crystal's own among them.", "While one sign of carrier conducts, the coefficient depends on how the relaxation time changes with energy, and not on its length. The second set of values has scattering in proportion to the density of states, which in doped crystals missed measurements by more, nearly always falling short, and sometimes had the wrong sign.", "Doping only moves the Fermi level in the static crystal's bands, which is crude at 10²¹ per cm³. Phonon drag and polarons are left out, and whether the crystal can be so doped or so heated isn't calculated.", "The remaining notes are on the crystal's structure and ground state.", "A real form can lie above another if it is made at high pressure or temperature. DFT can also misrank two forms, as r²SCAN puts rutile above anatase, and hcp Co above bcc."], "caution": "Some of these results are doubtful; see the notes after them.", "values": {"net_doping_per_cm3": [1e+18, 1e+19, 1e+20, 1e+21], "seebeck_coefficient_microvolt_per_K": {"300 K": [700, 502, 306, 130], "600 K": [721, 583, 386, 194], "900 K": [-303, 419, 423, 229]}, "seebeck_coefficient_with_scattering_by_density_of_states_microvolt_per_K": {"300 K": [655, 457, 262, 100], "600 K": [-146, 540, 362, 181], "900 K": [-498, -472, 336, 218]}, "seebeck_coefficient_by_axis_microvolt_per_K": {"best conducting": {"300 K": [702, 504, 308, 133], "600 K": [743, 584, 386, 193], "900 K": [-210, 483, 422, 226]}, "second": {"300 K": [695, 497, 299, 116], "600 K": [619, 578, 382, 194], "900 K": [-430, 187, 427, 240]}, "third": {"300 K": [685, 487, 297, 158], "600 K": [807, 609, 412, 224], "900 K": [808, 667, 471, 277]}}, "conductivity_over_relaxation_time_1e18_per_ohm_m_s": {"300 K": [0.012, 0.12, 1.2, 11], "600 K": [0.011, 0.11, 1.1, 11], "900 K": [0.13, 0.13, 1.1, 10]}, "conductivity_over_relaxation_time_by_axis_1e18_per_ohm_m_s": {"best conducting": {"300 K": [0.028, 0.28, 2.8, 27], "600 K": [0.027, 0.27, 2.7, 26], "900 K": [0.21, 0.29, 2.6, 25]}, "second": {"300 K": [0.0065, 0.065, 0.64, 5.8], "600 K": [0.0063, 0.057, 0.57, 5.4], "900 K": [0.16, 0.087, 0.56, 5.5]}, "third": {"300 K": [0.00046, 0.0046, 0.044, 0.4], "600 K": [0.00046, 0.0046, 0.046, 0.47], "900 K": [0.001, 0.0053, 0.052, 0.55]}}, "undoped_seebeck_coefficient_microvolt_per_K": {"600 K": -566, "900 K": -371}, "undoped_seebeck_coefficient_with_scattering_by_density_of_states_microvolt_per_K": {"600 K": -708, "900 K": -471}, "undoped_seebeck_coefficient_by_axis_microvolt_per_K": {"best conducting": {"600 K": -489, "900 K": -313}, "second": {"600 K": -663, "900 K": -442}, "third": {"600 K": 1049, "900 K": 838}}, "undoped_conductivity_over_relaxation_time_1e18_per_ohm_m_s": {"600 K": 0.0074, "900 K": 0.16}, "undoped_conductivity_over_relaxation_time_by_axis_1e18_per_ohm_m_s": {"best conducting": {"600 K": 0.012, "900 K": 0.27}, "second": {"600 K": 0.01, "900 K": 0.23}, "third": {"600 K": 2.7e-05, "900 K": 0.00072}}, "undoped_carriers_of_each_sign_per_cm3": {"600 K": 5.9e+16, "900 K": 1.4e+18}, "fermi_level_below_the_valence_band_top_eV": {"300 K": [-0.15, -0.09, -0.03, 0.06], "600 K": [-0.35, -0.23, -0.11, 0.03], "900 K": [-0.51, -0.39, -0.21, -0.01]}, "conductivity_mass_in_electron_masses": {"300 K": [2.4, 2.4, 2.4, 2.5], "600 K": [2.6, 2.6, 2.6, 2.6], "900 K": [2.7, 2.7, 2.7, 2.7]}, "seebeck_mass_in_electron_masses": {"300 K": [5.0, 5.0, 5.0, 5.0], "600 K": [4.7, 4.7, 4.7, 4.5], "900 K": [4.3, 4.3, 4.2, 4.1]}, "highest_power_factor_over_relaxation_time_1e10_W_per_m_K2_s": {"300 K": 19, "600 K": 40, "900 K": 55}, "doping_at_that_power_factor_per_cm3": {"300 K": 9e+20, "600 K": 1e+21, "900 K": 1e+21}, "seebeck_coefficient_at_that_power_factor_microvolt_per_K": {"300 K": 138, "600 K": 194, "900 K": 229}, "gap_of_these_bands_eV": 0.82}, "structure": {"cell": {"a": 19.188, "b": 3.71, "c": 3.857, "beta": 90.21}, "sites": [["V", "4i", 0.1896, 0, 0.0909], ["Mo", "2a", 0, 0, 0], ["O", "2b", 0, 0.5, 0], ["O", "2c", 0, 0, 0.5], ["O", "4i", 0.0987, 0, 0.0044], ["O", "4i", 0.189, 0, 0.5025], ["O", "4i", 0.2913, 0, 0.9935]], "relaxed_in": "r²SCAN", "starting_structure": "a calculated one from the Materials Project"}, "ground_state": {"method": "r²SCAN", "program": "dft", "energy_above_hull_meV_per_atom": 72, "magnetic_order": "none"}, "notes_on_the_results": {"notes": ["HSE06's levels were calculated at every k-point. A rough fit to them, from r²SCAN's bands, served only to choose the first of those k-points.", "The bands have a gap of 0.82 eV, against a gap of 0.11 eV in r²SCAN with spin–orbit coupling. HSE06 was made self-consistent on a thin k-mesh, which can widen a narrow gap by about 0.05 eV.", "Within 0.3 eV of their top, the valence bands have maxima at the zone-boundary point k = (0.5, 0.5, −0.5) (one valley), at the zone-boundary point k = (0.5, 0.5, −0.5) (one valley, 0.03 eV lower) and at a point near k = (0.01, 0.51, −0.5) (2 valleys, 0.13 eV lower). Here k is in the reciprocal axes of the conventional cell. Valleys with a barrier of under 15 meV between them count as one. Where two bands cross, the interpolation can make the crossing look like a valley.", "The sums count the calculated bands' states within 1.2 eV of the band edges, with BoltzTraP2's limit on the Fermi function's argument (fd._FD_XMAX) set to 60. For the second set, our script finds the mean squared velocity at each energy in bins of 0.005 meV, on up to eight randomly shifted k-meshes.", "BoltzTraP2 interpolated the bands from 1,643 k-points that symmetry leaves distinct, and misses further points near the edges by about 1 meV. The crystal's lattice planes lie up to 9.6 Å apart, so each k-point near a band edge was put on a line of 16 across the zone, at right angles to those planes. As a check, the sums were repeated with lines of half as many, and with a Fourier series that is smoother from one line to the next, each time with other random shifts. That changes the given tables of Seebeck coefficients and conductivities by 2% or less, with a coefficient's size taken as at least 86 μV/K and at most 500.", "The undoped crystal's own electrons and holes change the coefficient by 10 μV/K or more up to 10¹⁸ per cm³ at 600 K and up to 10¹⁹ at 900 K, and the second set's often at heavier doping and lower temperature too. Those values, of which some even have their sign reversed, hang on the gap, and on giving electrons and holes the same relaxation time.", "The undoped values hang on the gap, and the coefficient above all on the assumption that electrons and holes have the same relaxation time. At 600 K they hold only for a perfect crystal, since a real one's defects can outnumber so few carriers. At 300 K so few carriers cross the gap that they aren't given.", "The values without an axis are for grains of all orientations side by side. In so low a symmetry the axes are the conductivity's principal ones, which are found anew at each doping and temperature. It can conduct under 5% as well along the third as it does at best, so the coefficient there is of little use, and a few carriers of the other sign can set it.", "The highest power factor is sought among the dopings of 10¹⁷ to 10²¹ per cm³ that give the coefficient the carriers' own sign, and leave the Fermi level within 0.5 eV of the gap. At 600 and 900 K it is still rising at one of those limits.", "The remaining notes are on the crystal's structure and ground state.", "Another structure of this formula, one from the Materials Project in space group Cm, lies 48 meV per atom below the crystal.", "In r²SCAN, a gap as narrow as this crystal's is often half the real one, or less."]}, "run_times": {"this_property": ["r²SCAN+SOC single point with band energies, 8 runs (11 atoms, 160 k-points): from 10 s (bands at 12 k-points) to 29 s (bands at 83 k-points) on 16 vCPUs, summing to 2.3 min.", "Gaussian-process model of a hybrid's correction to the bands, 4 runs: 1 to 2 s each on 4 vCPUs (Intel Xeon), summing to 7 s.", "HSE06+SOC single point with band energies, 12 runs (11 atoms, 30 k-points, light settings): from 49 s (bands at 19 k-points) to 16 min (bands at 183 k-points) on 16 vCPUs, summing to 90 min.", "BoltzTraP2, band interpolation and Boltzmann transport (11 atoms, 8 bands, 1,643 irreducible k-points): 2.4 min on 16 vCPUs (AMD EPYC).", "BoltzTraP2, band interpolation and Boltzmann transport, 2 runs (11 atoms, 8 bands): 66 s (1,643 irreducible k-points) and 84 s (913 irreducible k-points) on 4 vCPUs (Intel Xeon).", "BoltzTraP2, band interpolation and search for valleys (11 atoms, 8 bands, 502 irreducible k-points): 33 s on 4 vCPUs (Intel Xeon).", "Together these used 25 vCPU-hours."]}}